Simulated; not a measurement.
{"formula": "Rb3MoCl6", "space_group": "P-31c", "property": "magnetic ordering temperature, exchange couplings and magnons", "method": {"name": "r²SCAN+U+rVV10 (U = 2.7 eV on Mo) fit to collinear orders' energies, with a classical Monte Carlo", "program": "The DFT code and UppASD 6.0.2", "known_error": "On oxides and fluorides with a U it was mostly too low, and came within a quarter of the measured ordering temperature for 7 of 9 in our first test but only 1 of 11 in a second, where it gave 0.1 to 2 times the measured one, and it was far too high for a ferromagnetic iodide."}, "notes": ["These values belong to the calculated collinear order, which may well not be the real one, and another order would have others.", "The couplings are from the energies of collinear orders, with the relaxed crystal held. 9 runs were made, in cells of up to 40 atoms. The k-meshes have 9 to 18 points.", "The remaining notes are on the crystal's structure and ground state.", "r²SCAN+U+rVV10 can choose the wrong magnetic order, or give one to a crystal that really has none."], "caution": "The crystal's structure or ground state is in some doubt; see the notes after the results.", "structure": {"cell": {"a": 7.87, "c": 13.1}, "sites": [["Rb", "2a", 0, 0, 0.25], ["Rb", "4f", "1/3", "2/3", 0.5583], ["Mo", "2c", "1/3", "2/3", 0.25], ["Cl", "12i", 0.0809, 0.4056, 0.1396]], "relaxed_in": "r²SCAN+U+rVV10 (U = 2.7 eV on Mo)", "starting_structure": "a guess, made by putting other elements into another crystal's structure, and relaxing or resizing it with learned potentials"}, "values": {"curie_temperature_K": null}, "ground_state": {"method": "r²SCAN+U+rVV10", "program": "dft", "energy_above_hull_meV_per_atom": 25, "magnetic_order": "ferromagnetic", "kind_of_order_is_decided_in_this_method": false}, "notes_on_the_results": {"notes": ["They are fitted to E = −Σ J e·e over pairs of unit vectors, so a positive J favours parallel spins. There are 2 couplings, out to 8.0 Å, which take in those of longer bonds. The fit misses the energies by 0.00 meV per spin, where those energies span 0.04 meV per spin. The spins are Mo 3.0 μB, by the orders' net moments.", "No coupling reaches 0.01 meV, so its spins are as good as free, and there are no values.", "The remaining notes are on the crystal's structure and ground state.", "The magnetic order is undecided, since the lowest states are too close to rank with confidence. The spins lie 7.9 Å or more apart and hardly couple, so they would be paramagnetic at all but the lowest temperatures.", "The gap depends on the order: in r²SCAN+U+rVV10 and on the same k-points, another state, with opposed spins and no net moment, has a gap that is 0.14 eV wider.", "The gap in r²SCAN+U+rVV10 may be too narrow, but a U on Mo or W can also open a gap in a crystal that is really a metal."]}, "run_times": {"this_property": ["r²SCAN+U+rVV10 single point, 2 runs (20 atoms, 18 k-points, spin-polarised): 77 s to 1.7 min each on 4 vCPUs (Intel Xeon).", "r²SCAN+U+rVV10 single point, 7 runs (40 atoms, spin-polarised): from 16 s (9 k-points) to 43 s (12 k-points) on 16 vCPUs (Intel Xeon), summing to 3.8 min.", "Together these used 72 vCPU-minutes."]}}